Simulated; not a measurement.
{"formula": "ZnAlPSe", "space_group": "R3m", "property": "point defect", "of": {"defect": "Se on P's site"}, "method": {"name": "HSE06 supercell at one k-point, with the atoms held where r²SCAN left them after a search in PBEsol, and corrected for its size", "program": "VASP 6.6.1, with our DFT code for the band gap and the permittivities, and pydefect 0.10.1 for the correction"}, "notes": ["Charges from +1 to −1 were calculated, in a supercell of 48 atoms whose images lie 10.4 Å apart. There, at one mean-value k-point, away from Γ, VASP relaxed twelve defect structures with PBEsol, and then, with r²SCAN, the best at each charge that the defect held. A relaxation stops, often at its first step in the second functional, once it is predicted to gain under 4 meV more in the first or 8 meV in the second, and that gain is counted. One that runs out of steps may have up to 50 meV left. The size correction (after Kumagai and Oba) uses a static permittivity of 9.4 to 9.6 by axis.", "Only the nearest neighbours are listed, so longer bonds may be left out.", "The remaining notes are on the crystal's structure and ground state.", "The gap in r²SCAN is typically 20 to 30% too narrow, by our tests."], "caution": "Some of these results are doubtful; see the notes after them.", "values": {"host_band_gap_eV": 2.91, "stable_charges": [1, 0], "transition_levels": [{"charges": "+1/0", "above_valence_band_eV": null, "below_conduction_band_eV": null}]}, "structure": {"cell": {"a": 3.924, "c": 19.337}, "sites": [["Zn", "3a", 0, 0, 0], ["Al", "3a", 0, 0, 0.4908], ["P", "3a", 0, 0, 0.1207], ["Se", "3a", 0, 0, 0.617]], "relaxed_in": "r²SCAN", "starting_structure": "a calculated one, made by putting other elements into a structure from the Materials Project or the Crystallography Open Database and relaxing it with the learned potential PET-OMat"}, "ground_state": {"method": "r²SCAN", "program": "our DFT code", "energy_above_hull_meV_per_atom": 9, "magnetic_order": "none"}, "notes_on_the_results": {"notes": ["VASP then ran HSE06 on three of the defect's structures and on the perfect cell, with the atoms held. Those are the states that were stable in r²SCAN or might become so, and the hybrid hasn't tested any other charge. The valence-band top is the perfect cell's highest level, moved by r²SCAN's step from its k-point to the true top, and the gap of 2.9 eV is HSE06's by our DFT code.", "A carrier is widely spread in the hybrid. In so small a cell its exchange with itself and the size correction then make its level too deep, so that isn't settled.", "As the Fermi level rises through the gap, the defect's charge goes from +1 to 0. (+1/0) isn't settled, and came out 2.79 eV above the valence-band top and 0.13 eV below the conduction-band bottom. No negative state was found to be stable in the gap (though the crossing (0/−1) lies only 0.10 eV inside the conduction band).", "Counting from the valence-band top, the study from r²SCAN's energies, in the same gap, has (+1/0) shallow, about 0.056 eV from the conduction-band bottom by a hydrogen-like model; (0/−1) at 2.89 eV.", "At a charge of +1, it has 1 Zn at 2.52 Å and 3 Al at 2.52 Å, where P had 1 Zn at 2.33 Å and 3 Al at 2.37 Å. At a charge of 0, with one unpaired electron and 49% of the atoms' spin on seven Al, it has 1 Zn at 2.52 Å and 3 Al at 2.54 Å, where P had 1 Zn at 2.33 Å and 3 Al at 2.37 Å.", "At a charge of 0 a carrier has a wide orbital, which in so small a cell gains up to 0.13 eV too much by exchange with itself, so it may be bound that much less.", "HSE06 often makes so wide a gap too narrow, by a few tenths of an eV or, in the widest, by over 2 eV, so levels may lie further from one edge or both than is given, and one just inside the true gap may be missed."], "on_the_method": {"known_error": "This sort of defect wasn't checked systematically, but donors' levels deeper than 0.1 eV were 0.3 eV from measured ones on average, and anion vacancies' 0.5 eV."}}, "run_times": {"this_property": ["Our DFT code, r²SCAN single point (4 atoms, 108 k-points): 4 s on 4 vCPUs (Intel Xeon 6975P-C).", "Our DFT code, HSE06 single point (4 atoms, 108 k-points): 13 s on 16 vCPUs (AMD EPYC).", "Our DFT code, r²SCAN single point with band energies (4 atoms, 256 k-points, bands at 4 k-points): 7 s on 4 vCPUs (AMD EPYC).", "Our DFT code, r²SCAN DFPT Γ-point phonons, permittivity and Born charges with their ground state (4 atoms, 196 k-points, further k-points of its own for the field's response): 34 s on 4 vCPUs (AMD EPYC).", "pydefect, finite-size charge corrections, 13 runs: 2 to 3 s each on 4 vCPUs (AMD EPYC), summing to 29 s.", "Its runs, timed or not, include those on the perfect crystal, and the semilocal search for the defect's structures."]}}